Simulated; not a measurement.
{"material": "Pm-3n Cr₃Si(100) on I4/mcm Zr₂Ni(110)", "family": "joints between two conductors", "design": {"substrate": "Zr2Ni", "film": "Cr3Si", "fit": 1}, "method": "One abrupt interface between two stoichiometric slabs in vacuum, at 0 K, with the film strained to the substrate. Indices are on the axes of each space group's standard setting. Each crystal was relaxed beforehand in r²SCAN+rVV10 in VASP. The learned potential PET-MAD ranked its faces and endings, and with D3 chose the arrangement, and but for magnetic metals and some other magnets set the film's thinning and inner displacements and each slab's far face, which DFT holds as they are. r²SCAN+rVV10 in our DFT code (PAW, 480 eV, dipole correction) relaxed up to 6 Å on each side of the interface, and the same atoms of each slab alone, for up to three pairs of endings. The values are those of the pair with the highest work of separation less the cost of its two cuts, which is the potential's less what the bare slabs gain in DFT.", "check_against_measurements": {"summary": "The works were compared with published values for 30 pairs. The 6 pairs of solid elements, whose values rest on estimated surface energies, were 0.27 J/m² off (root mean square), but the 24 of a metal on a carbide, nitride or boride, mostly measured as liquid drops and then raised by 28% (the median by which the solid metals' calculated surface energies exceed their liquids' measured surface tensions), were 1.3 J/m² too high on average, and their differences hardly beat predicting none (1.15 against 1.26 J/m²). The work functions of 41 faces, nearly all of elements, were 0.31 eV off, and 0.11 eV too low on average. Works between other compounds, and the distance, are unchecked. About a fifth of the library was added after this comparison: most of its magnets, ordered alloys and semimetals, every crystal of over 24 atoms, and those with Pr, Nd or a noble gas.", "properties": {"work of separation": {"bar": "missed, with an error in a change of 1.18 J/m², against a bar of 0.45 and 1.44 for predicting no change", "least_change_taken_as_resolved": "1.45 J/m²"}, "contact potential": {"bar": "missed, with an error in a change of 0.41 eV, against a bar of 0.30 and 0.82 for predicting no change", "least_change_taken_as_resolved": "0.45 eV"}}}, "warnings": ["Nothing tests how far the two crystals would react in time, or whether this interface could be grown. Other faces, endings or oxygen contents can give very different values."], "substrate": {"formula": "Zr2Ni", "space_group": "I4/mcm", "lattice_lengths_A": [6.451, 6.451, 5.235], "face": "(110)", "cells_in_the_ending": 1, "outer_planes_before_relaxing": "Zr₂, Zr at 1.5 Å, Ni₂ at 2.3 Å", "on_the_relaxed_bare_face": "each element's outermost atom lies at a depth of 0.0 Å for Zr and 2.1 Å for Ni", "bare_work_function_eV": 3.49}, "film": {"formula": "Cr3Si", "space_group": "Pm-3n", "lattice_lengths_A": [4.466, 4.466, 4.466], "face": "(100)", "cells_in_the_ending": 1, "outer_planes_before_relaxing": "Cr, Cr₂Si at 1.1 Å, Cr at 2.2 Å", "on_the_relaxed_bare_face": "each element's outermost atom lies at a depth of 0.0 Å for Cr and 0.9 Å for Si", "note": "The lattice lengths are the unstrained crystal's, and the bare levels the strained film's.", "bare_work_function_eV": 4.04}, "fit": "6 cells of Cr₃Si(100) on 5 of Zr₂Ni(110), with [001] along [1-13], in 119.4 Å² and 234 atoms; the film is strained by +1.7% and −1.9% in the plane and +0.2% along its normal", "values": {"work_of_separation_J_per_m2": 4.46, "shortest_distance_across_A": 2.43, "contact_potential_eV": 0.55}, "standard_errors": {"work_of_separation_J_per_m2": 0.15, "contact_potential_eV": 0.4, "shortest_distance_across_A": 0.07}, "definitions": {"work_of_separation_J_per_m2": "The energy to part the interface into two relaxed slabs, with the film still strained.", "shortest_distance_across_A": "The shortest distance between an atom of the substrate and one of the film.", "contact_potential_eV": "The film's work function less the substrate's, on the bare faces that join.", "standard_errors": "Rough allowances for tied endings, a field in a slab, charge in r²SCAN's bands or a semimetal's gap on the k-mesh. They aren't statistical, and leave out the method's own error."}, "search": ["the learned potential PET-MAD, with D3's dispersion, relaxed 32 placings of 4 pairs of endings, and has a work of separation of 4.59 J/m² for this one", "Zr₂Ni ends, before relaxing and in one cell of its face, in Zr₂, Zr at 1.5 Å, Ni₂ at 2.3 Å", "Cr₃Si ends, before relaxing and in one cell of its face, in Cr, Cr₂Si at 1.1 Å, Cr at 2.2 Å"], "other_endings": ["in the same DFT with Cr₃Si ending in Cr₂Si, Cr at 1.1 Å, Cr₂Si at 2.2 Å, which ranks 0.23 J/m² behind: contact potential +1.35 eV and work of separation 4.29 J/m², with a bare work function of 4.84 eV for Cr₃Si and Cr–Zr nearest across (its joined cell's furthest atom, of Zr, moved 0.49 Å)", "in the same DFT with Zr₂Ni ending in Zr, Ni₂ at 0.8 Å, Zr at 1.6 Å and Cr₃Si ending in Cr₂Si, Cr at 1.1 Å, Cr₂Si at 2.2 Å, which ranks 0.35 J/m² behind: contact potential +1.18 eV and work of separation 4.15 J/m², with a bare work function of 3.66 eV for Zr₂Ni, a bare work function of 4.84 eV for Cr₃Si and Si–Ni nearest across (its joined cell's furthest atom, of Ni, moved 0.78 Å)", "another pair of endings ties with the first, in this ranking or in the potential's alone, so its values could have come first"], "bonding": "shortest distance across 2.43 Å (Cr–Zr, the film's atom first); contacts within 1.17 times their covalent radii and 0.7 Å of both atoms' shortest: Cr–Zr 26.8 per nm² at 2.43–3.22 Å, Si–Zr 9.2 per nm² at 2.82–3.30 Å", "structure": {"cell_A": [[7.853, 4.561, 0.0], [-10.47, 9.123, 0.0], [0.0, 0.0, 40.32]], "symbols": "Zr Ni Ni Zr Zr Zr Zr Ni Ni Zr Zr Zr Zr Ni Ni Zr Zr Zr Zr Ni Ni Zr Zr Zr Zr Ni Ni Zr Zr Zr Zr Ni Ni Zr Zr Zr Zr Ni Ni Zr Zr Zr Zr Ni Ni Zr Zr Zr Zr Ni Ni Zr Zr Zr Zr Ni Ni Zr Zr Zr Zr Ni Ni Zr Zr Zr Zr Ni Ni Zr Zr Zr Zr Ni Ni Zr Zr Zr Zr Ni Ni Zr Zr Zr Zr Ni Ni Zr Zr Zr Cr Cr Si Cr Cr Cr Si Cr Cr Cr Si Cr Cr Cr Si Cr Cr Cr Si Cr Cr Cr Si Cr Cr Cr Si Cr Cr Cr Si Cr Cr Cr Si Cr Cr Cr Si Cr Cr Cr Si Cr Cr Cr Si Cr Cr Cr Si Cr Cr Cr Si Cr Cr Cr Si Cr Cr Cr Si Cr Cr Cr Si Cr Cr Cr Si Cr Cr Cr Si Cr Cr Cr Si Cr Cr Cr Si Cr Cr Cr Si Cr Cr Cr Si Cr Cr Cr Si Cr Cr Cr Si Cr Cr Cr Si Cr Cr Cr Si Cr Cr Cr Si Cr Cr Cr Si Cr Cr Cr Si Cr Cr Cr Si Cr Cr Cr Si Cr Cr Cr Si Cr Cr Cr Si Cr Cr Cr Si Cr Cr Cr Si Cr", "substrate_atoms": 90, "positions_from_the_learned_potential_A": [[-7.85, 6.85, 7.26], [-9.16, 9.12, 7.9], [-6.55, 9.13, 7.9], [-2.62, 11.4, 8.74], [-7.86, 8.33, 10.16], [-0.01, 9.91, 10.16], [-2.62, 11.41, 11.69], [-6.54, 9.12, 12.48], [-9.16, 9.12, 12.48], [-7.85, 6.84, 13.26], [-2.62, 12.91, 14.76], [-2.62, 9.91, 14.77], [-0.0, 11.4, 16.27], [-9.13, 9.14, 17.07], [-6.53, 9.1, 17.09], [-2.66, 11.5, 17.91], [-7.81, 8.22, 19.31], [-0.04, 10.02, 19.31], [2.62, 6.85, 7.26], [1.31, 9.12, 7.9], [-3.93, 4.57, 7.9], [-0.0, 6.84, 8.74], [2.61, 8.33, 10.16], [2.61, 5.35, 10.16], [-0.0, 6.84, 11.69], [-3.93, 4.56, 12.48], [1.31, 9.12, 12.48], [2.62, 6.84, 13.26], [-0.01, 8.35, 14.77], [0.01, 5.36, 14.78], [2.57, 6.89, 16.26], [1.28, 9.1, 17.06], [-3.89, 4.56, 17.05], [-0.01, 6.9, 18.15], [2.62, 8.35, 19.36], [2.77, 5.45, 19.1], [-2.62, 6.85, 7.26], [-3.93, 9.12, 7.9], [-1.31, 9.13, 7.9], [-5.24, 6.84, 8.74], [-2.62, 8.33, 10.16], [-2.62, 5.35, 10.16], [-5.24, 6.84, 11.69], [-1.31, 9.12, 12.48], [-3.93, 9.12, 12.48], [-2.62, 6.84, 13.26], [-5.23, 8.33, 14.77], [-5.23, 5.34, 14.75], [-2.57, 6.86, 16.29], [-3.93, 9.12, 17.03], [-1.32, 9.14, 17.08], [-5.19, 6.73, 17.9], [-2.7, 8.44, 19.29], [-2.6, 5.35, 19.38], [-5.24, 11.41, 7.26], [3.92, 4.56, 7.9], [6.54, 4.57, 7.9], [2.62, 2.28, 8.74], [5.23, 3.77, 10.16], [-5.24, 9.91, 10.16], [2.62, 2.28, 11.69], [6.54, 4.56, 12.48], [3.93, 4.56, 12.48], [-5.24, 11.4, 13.26], [2.61, 3.76, 14.78], [-7.85, 9.89, 14.77], [-5.28, 11.38, 16.29], [3.91, 4.5, 17.04], [6.51, 4.56, 17.05], [2.63, 2.2, 18.16], [5.21, 3.77, 19.37], [-5.15, 9.8, 19.3], [-0.0, 2.28, 7.26], [-1.31, 4.56, 7.9], [1.3, 4.57, 7.9], [5.23, 6.84, 8.74], [-0.01, 3.77, 10.16], [-0.01, 0.79, 10.16], [-2.62, 2.28, 11.69], [1.31, 4.56, 12.48], [-1.31, 4.56, 12.48], [0.0, 2.28, 13.26], [-2.6, 3.78, 14.75], [5.22, 5.34, 14.76], [0.05, 2.22, 16.27], [-1.29, 4.61, 17.04], [1.31, 4.55, 17.05], [5.24, 6.84, 17.86], [-0.15, 3.65, 19.1], [-0.01, 0.75, 19.36], [-6.93, 7.38, 32.82], [-4.87, 8.59, 32.82], [1.08, 9.51, 33.06], [-4.81, 6.09, 32.05], [0.55, 10.44, 30.77], [-8.42, 7.82, 30.76], [-5.9, 7.99, 30.73], [-4.81, 6.09, 29.68], [-6.88, 7.41, 28.54], [-4.91, 8.56, 28.54], [1.08, 9.51, 28.54], [-4.81, 6.09, 27.44], [0.54, 10.46, 26.32], [-8.41, 7.8, 26.32], [-5.9, 7.99, 26.32], [-4.81, 6.09, 25.19], [-6.86, 7.43, 24.07], [-4.94, 8.55, 24.07], [1.09, 9.51, 24.11], [-4.83, 6.12, 22.9], [0.58, 10.52, 21.93], [-8.45, 7.74, 21.93], [-5.96, 8.11, 21.71], [-4.9, 6.23, 20.62], [-3.01, 9.66, 32.82], [-0.94, 10.87, 32.82], [-2.85, 7.23, 33.06], [-0.88, 8.37, 32.05], [-3.38, 8.16, 30.77], [-4.49, 10.1, 30.76], [-1.97, 10.27, 30.73], [-0.88, 8.37, 29.68], [-2.96, 9.7, 28.54], [-0.99, 10.84, 28.54], [-2.84, 7.23, 28.54], [-0.88, 8.37, 27.44], [-3.39, 8.18, 26.32], [-4.48, 10.08, 26.32], [-1.97, 10.27, 26.32], [-0.88, 8.37, 25.21], [-2.94, 9.7, 24.07], [-1.01, 10.83, 24.07], [-2.85, 7.22, 24.11], [-0.87, 8.35, 23.0], [-3.46, 8.17, 21.92], [-4.41, 10.09, 21.92], [-1.91, 10.15, 21.7], [-0.74, 8.15, 20.78], [1.35, 2.06, 32.82], [3.42, 3.27, 32.82], [-8.95, 8.75, 33.06], [-6.99, 9.89, 32.05], [-9.49, 9.68, 30.77], [-0.13, 2.5, 30.76], [2.39, 2.67, 30.73], [-6.99, 9.89, 29.68], [1.4, 2.09, 28.54], [3.37, 3.24, 28.54], [-8.95, 8.75, 28.54], [-6.99, 9.89, 27.44], [0.97, 0.58, 26.32], [-0.12, 2.47, 26.32], [2.39, 2.67, 26.32], [-6.99, 9.89, 25.21], [1.41, 2.1, 24.12], [3.37, 3.24, 24.12], [-8.96, 8.75, 24.1], [-7.0, 9.91, 23.0], [1.01, 0.62, 21.91], [-0.13, 2.46, 21.88], [2.36, 2.73, 21.92], [-7.13, 10.09, 20.78], [5.28, 4.34, 32.82], [-0.5, 0.99, 32.82], [-5.03, 11.03, 33.06], [-3.06, 12.17, 32.05], [-5.56, 11.96, 30.77], [3.79, 4.78, 30.76], [6.32, 4.95, 30.73], [-3.06, 12.17, 29.68], [5.33, 4.37, 28.54], [-0.55, 0.96, 28.54], [-5.03, 11.03, 28.54], [-3.06, 12.17, 27.44], [4.9, 2.86, 26.32], [3.81, 4.76, 26.32], [6.32, 4.95, 26.32], [-3.06, 12.17, 25.19], [5.35, 4.38, 24.06], [-0.57, 0.95, 24.06], [-5.02, 11.03, 24.11], [-3.04, 12.13, 22.9], [4.86, 2.85, 21.92], [3.83, 4.76, 21.87], [6.34, 4.91, 21.73], [-2.96, 12.02, 20.62], [-0.83, 5.86, 32.82], [1.24, 7.07, 32.82], [-0.67, 3.43, 33.06], [1.3, 4.57, 32.05], [-1.2, 4.35, 30.77], [-2.31, 6.3, 30.76], [0.21, 6.47, 30.73], [1.3, 4.57, 29.68], [-0.78, 5.89, 28.54], [1.19, 7.04, 28.54], [-0.66, 3.43, 28.54], [1.3, 4.57, 27.44], [-1.21, 4.38, 26.32], [-2.3, 6.28, 26.32], [0.21, 6.47, 26.32], [1.3, 4.57, 25.24], [-0.77, 5.89, 24.13], [1.19, 7.04, 24.12], [-0.67, 3.42, 24.09], [1.3, 4.57, 23.01], [-1.22, 4.38, 21.87], [-2.26, 6.28, 21.92], [0.23, 6.42, 21.95], [1.3, 4.58, 20.93], [3.1, 8.14, 32.82], [-2.69, 4.79, 32.82], [3.26, 5.71, 33.06], [5.23, 6.85, 32.05], [2.73, 6.64, 30.77], [1.61, 8.58, 30.76], [-3.72, 4.19, 30.73], [5.23, 6.85, 29.68], [3.15, 8.17, 28.54], [-2.73, 4.76, 28.54], [3.26, 5.71, 28.54], [5.22, 6.85, 27.44], [2.72, 6.66, 26.32], [1.63, 8.56, 26.32], [-3.72, 4.19, 26.32], [5.23, 6.85, 25.18], [3.17, 8.19, 24.06], [-2.75, 4.75, 24.06], [3.27, 5.71, 24.09], [5.23, 6.85, 22.86], [2.72, 6.68, 21.87], [1.59, 8.52, 21.91], [-3.74, 4.22, 21.73], [5.23, 6.84, 20.58]], "relaxed_positions_A": [[-7.85, 6.85, 7.26], [-9.16, 9.12, 7.9], [-6.55, 9.13, 7.9], [-2.62, 11.4, 8.74], [-7.86, 8.33, 10.16], [-0.01, 9.91, 10.16], [-2.62, 11.41, 11.69], [-6.54, 9.12, 12.48], [-9.16, 9.12, 12.48], [-7.85, 6.84, 13.26], [-2.61, 12.88, 14.76], [-2.61, 9.91, 14.78], [0.01, 11.37, 16.28], [-9.11, 9.06, 17.05], [-6.49, 9.01, 17.04], [-2.67, 11.45, 17.91], [-7.77, 8.14, 19.33], [0.01, 9.95, 19.3], [2.62, 6.85, 7.26], [1.31, 9.12, 7.9], [-3.93, 4.57, 7.9], [-0.0, 6.84, 8.74], [2.61, 8.33, 10.16], [2.61, 5.35, 10.16], [-0.0, 6.84, 11.69], [-3.93, 4.56, 12.48], [1.31, 9.12, 12.48], [2.62, 6.84, 13.26], [0.0, 8.32, 14.77], [0.03, 5.34, 14.79], [2.62, 6.85, 16.26], [1.31, 9.05, 17.05], [-3.88, 4.5, 17.05], [0.03, 6.79, 18.07], [2.59, 8.22, 19.4], [2.86, 5.26, 19.14], [-2.62, 6.85, 7.26], [-3.93, 9.12, 7.9], [-1.31, 9.13, 7.9], [-5.24, 6.84, 8.74], [-2.62, 8.33, 10.16], [-2.62, 5.35, 10.16], [-5.24, 6.84, 11.69], [-1.31, 9.12, 12.48], [-3.93, 9.12, 12.48], [-2.62, 6.84, 13.26], [-5.21, 8.3, 14.76], [-5.23, 5.34, 14.75], [-2.57, 6.81, 16.28], [-3.9, 9.06, 17.02], [-1.31, 9.11, 17.05], [-5.15, 6.64, 17.91], [-2.69, 8.35, 19.29], [-2.49, 5.29, 19.4], [-5.24, 11.41, 7.26], [3.92, 4.56, 7.9], [6.54, 4.57, 7.9], [2.62, 2.28, 8.74], [5.23, 3.77, 10.16], [-5.24, 9.91, 10.16], [2.62, 2.28, 11.69], [6.54, 4.56, 12.48], [3.93, 4.56, 12.48], [-5.24, 11.4, 13.26], [2.63, 3.76, 14.79], [-7.82, 9.89, 14.75], [-5.23, 11.35, 16.25], [3.96, 4.46, 17.01], [6.55, 4.53, 17.05], [2.72, 2.04, 18.01], [5.22, 3.65, 19.4], [-5.14, 9.7, 19.3], [-0.0, 2.28, 7.26], [-1.31, 4.56, 7.9], [1.3, 4.57, 7.9], [5.23, 6.84, 8.74], [-0.01, 3.77, 10.16], [-0.01, 0.79, 10.16], [-2.62, 2.28, 11.69], [1.31, 4.56, 12.48], [-1.31, 4.56, 12.48], [0.0, 2.28, 13.26], [-2.59, 3.76, 14.75], [5.23, 5.35, 14.75], [0.05, 2.18, 16.27], [-1.28, 4.53, 17.02], [1.35, 4.46, 17.04], [5.24, 6.8, 17.88], [-0.08, 3.48, 19.12], [0.06, 0.68, 19.39], [-6.97, 7.45, 32.83], [-4.9, 8.66, 32.83], [1.04, 9.57, 33.07], [-4.85, 6.15, 32.07], [0.51, 10.5, 30.78], [-8.46, 7.89, 30.78], [-5.94, 8.05, 30.74], [-4.84, 6.15, 29.69], [-6.92, 7.48, 28.55], [-4.95, 8.63, 28.55], [1.04, 9.57, 28.55], [-4.85, 6.15, 27.45], [0.5, 10.53, 26.33], [-8.45, 7.86, 26.33], [-5.94, 8.05, 26.33], [-4.84, 6.15, 25.19], [-6.9, 7.5, 24.07], [-4.98, 8.62, 24.07], [1.05, 9.58, 24.11], [-4.86, 6.18, 22.9], [0.54, 10.6, 21.92], [-8.52, 7.78, 21.9], [-6.0, 8.16, 21.7], [-4.9, 6.26, 20.63], [-3.05, 9.73, 32.83], [-0.98, 10.94, 32.83], [-2.88, 7.29, 33.07], [-0.92, 8.43, 32.07], [-3.42, 8.22, 30.78], [-4.53, 10.17, 30.78], [-2.01, 10.33, 30.74], [-0.92, 8.43, 29.69], [-2.99, 9.76, 28.55], [-1.02, 10.91, 28.55], [-2.88, 7.29, 28.55], [-0.92, 8.43, 27.45], [-3.43, 8.24, 26.33], [-4.52, 10.14, 26.33], [-2.01, 10.33, 26.33], [-0.92, 8.43, 25.22], [-2.97, 9.78, 24.06], [-1.05, 10.89, 24.07], [-2.89, 7.29, 24.11], [-0.93, 8.45, 23.01], [-3.51, 8.25, 21.93], [-4.42, 10.17, 21.9], [-1.91, 10.15, 21.62], [-0.66, 7.98, 20.67], [1.32, 2.13, 32.83], [3.38, 3.33, 32.83], [-8.99, 8.81, 33.07], [-7.03, 9.95, 32.07], [-9.52, 9.74, 30.78], [-0.17, 2.56, 30.78], [2.35, 2.73, 30.74], [-7.03, 9.95, 29.69], [1.37, 2.16, 28.55], [3.34, 3.3, 28.55], [-8.99, 8.81, 28.55], [-7.03, 9.95, 27.45], [0.94, 0.64, 26.33], [-0.16, 2.54, 26.33], [2.35, 2.73, 26.33], [-7.03, 9.95, 25.21], [1.41, 2.18, 24.07], [3.3, 3.28, 24.07], [-9.0, 8.81, 24.1], [-7.05, 10.0, 22.99], [1.02, 0.76, 21.91], [-0.16, 2.52, 21.89], [2.17, 3.07, 21.09], [-7.16, 10.17, 20.8], [5.24, 4.41, 32.83], [-0.54, 1.05, 32.83], [-5.07, 11.09, 33.07], [-3.1, 12.23, 32.07], [-5.6, 12.02, 30.78], [3.76, 4.84, 30.78], [6.28, 5.01, 30.74], [-3.1, 12.23, 29.69], [5.29, 4.44, 28.55], [-0.59, 1.02, 28.55], [-5.06, 11.09, 28.55], [-3.1, 12.23, 27.45], [4.86, 2.92, 26.33], [3.77, 4.82, 26.33], [6.28, 5.01, 26.33], [-3.1, 12.24, 25.19], [5.31, 4.45, 24.06], [-0.61, 1.01, 24.06], [-5.06, 11.1, 24.1], [-3.08, 12.19, 22.92], [4.71, 2.91, 21.93], [3.79, 4.81, 21.9], [6.31, 4.95, 21.73], [-3.01, 12.03, 20.62], [-0.86, 5.93, 32.83], [1.2, 7.13, 32.83], [-0.7, 3.49, 33.07], [1.26, 4.63, 32.07], [-1.23, 4.42, 30.78], [-2.35, 6.36, 30.78], [0.17, 6.53, 30.74], [1.26, 4.63, 29.69], [-0.81, 5.96, 28.55], [1.16, 7.11, 28.55], [-0.7, 3.49, 28.55], [1.26, 4.63, 27.45], [-1.25, 4.44, 26.33], [-2.34, 6.34, 26.33], [0.17, 6.53, 26.33], [1.26, 4.63, 25.19], [-0.84, 5.93, 24.19], [1.19, 7.12, 24.19], [-0.7, 3.48, 24.09], [1.29, 4.58, 22.96], [-1.27, 4.49, 21.91], [-2.31, 6.34, 21.94], [0.18, 6.53, 22.19], [0.89, 5.17, 20.58], [3.06, 8.21, 32.83], [-2.72, 4.85, 32.83], [3.22, 5.77, 33.07], [5.19, 6.91, 32.07], [2.69, 6.7, 30.78], [1.58, 8.65, 30.78], [-3.76, 4.25, 30.74], [5.19, 6.91, 29.69], [3.11, 8.24, 28.55], [-2.77, 4.83, 28.55], [3.23, 5.77, 28.55], [5.19, 6.91, 27.45], [2.68, 6.72, 26.33], [1.59, 8.62, 26.33], [-3.75, 4.25, 26.33], [5.19, 6.92, 25.19], [3.14, 8.25, 24.07], [-2.79, 4.81, 24.07], [3.23, 5.77, 24.09], [5.19, 6.91, 22.87], [2.65, 6.77, 21.9], [1.59, 8.6, 21.95], [-3.76, 4.28, 21.71], [5.2, 6.88, 20.61]], "largest_force_eV_per_A": 0.059}, "run_times": ["structure search with the learned potential PET-MAD and D3 (234 atoms): 337 s on 16 vCPUs (Intel Xeon).", "r²SCAN+rVV10 relaxation of a slab in our DFT code, 7 runs (90 to 234 atoms): 119 to 1,437 s each on 16 vCPUs (AMD EPYC, Intel Xeon).", "r²SCAN+rVV10 single point of a slab in our DFT code, 3 runs (234 atoms): 612 to 1,564 s each on 60 vCPUs (AMD EPYC, Intel Xeon).", "r²SCAN+rVV10 single point of a slab in our DFT code, 4 runs (90 to 144 atoms): 145 to 353 s each on 16 vCPUs (AMD EPYC)."]}